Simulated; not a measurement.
{"formula": "LiThAsO", "space_group": "P4/nmm", "property": "electric field gradients and quadrupole couplings", "method": {"name": "r²SCAN", "program": "dft", "known_error": "In our tests on 74 crystals, 83 quadrupole couplings of various elements lay typically 10% from the measured ones, and within 25% four times in five, though small ones can be far off."}, "notes": ["The gradients are for atoms at rest. Vzz is the tensor's principal value of largest size. A coupling is the size of eQVzz/h, for the isotope's tabulated quadrupole moment Q (Stone, IAEA, INDC(NDS)-0833, 2021).", "Spin–orbit coupling is left out, which can move the gradients at and beside Th. In our tests it moved some heavy elements' by next to nothing, and Bi's in Bi₂Se₃ by over half.", "We haven't compared a gradient at Th with measurement, so the known error doesn't cover it.", "The remaining notes are on the crystal's structure and ground state.", "With spin–orbit coupling a gap in r²SCAN is usually too narrow, so it needn't be nearer the real one than the gap without."], "values": {"sites": {"Li": {"Vzz_1e21_V_per_m2": -0.047, "asymmetry": 0.0, "isotope": "7Li", "quadrupole_coupling_size_MHz": 0.045, "highest_NQR_line_MHz": 0.023}, "Th": {"Vzz_1e21_V_per_m2": 23.0, "asymmetry": 0.0, "isotope": "229Th", "quadrupole_coupling_size_MHz": 1726, "highest_NQR_line_MHz": 518}, "As": {"Vzz_1e21_V_per_m2": 0.74, "asymmetry": 0.0, "Vzz_axis": "along c", "isotope": "75As", "quadrupole_coupling_size_MHz": 5.6, "highest_NQR_line_MHz": 2.8}, "O": {"Vzz_1e21_V_per_m2": 0.45, "asymmetry": 0.0, "isotope": "17O", "quadrupole_coupling_size_MHz": 0.281, "highest_NQR_line_MHz": 0.084}}}, "structure": {"origin_choice": 2, "cell": {"a": 3.972, "c": 8.957}, "sites": [["Li", "2a", 0.75, 0.25, 0], ["Th", "2c", 0.25, 0.25, 0.3498], ["As", "2c", 0.25, 0.25, 0.8137], ["O", "2b", 0.75, 0.25, 0.5]], "relaxed_in": "r²SCAN", "starting_structure": "a calculated one from the Open Quantum Materials Database"}, "ground_state": {"method": "r²SCAN", "program": "dft", "energy_above_hull_meV_per_atom": 0, "magnetic_order": "none"}, "notes_on_the_results": {"notes": ["By Löwdin's projections, As's p orbital along the axis of Vzz holds 1.47 electrons, and the two across it 1.43 each on average. These counts move charge from anions to cations, so they compare only between sites with like neighbours, and to about 0.03 electron. In our tests an imbalance of under 0.2 electron followed the gradient poorly.", "The remaining notes are on the crystal's structure and ground state.", "At its size, the gap in r²SCAN is typically 20 to 40% too narrow, by our tests, and can be under half the real one."]}, "run_times": {"this_property": ["r²SCAN single point with electric field gradients (8 atoms, 294 k-points): 12 s on 4 vCPUs (Intel Xeon).", "r²SCAN single point (8 atoms, 294 k-points): 18 s on 4 vCPUs (Intel Xeon).", "Together these used 2.0 vCPU-minutes."]}}